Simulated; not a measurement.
{"formula": "SrGe2P2", "space_group": "R-3m", "property": "lattice thermal conductivity", "of": {"temperature_K": 600}, "method": {"name": "the phonons' Boltzmann equation with three-phonon, four-phonon and isotope scattering but none by electrons, and wave-like tunnelling between branches, on forces from r²SCAN+rVV10", "program": "The DFT code, phono3py 4.13 and FourPhonon 1.3, with our own scripts for the force constants", "known_error": "In our test of r²SCAN+rVV10 near 300 K on 14 crystals of layers or chains, and none of molecules, it was typically a factor of 1.4 from the measured value, and mostly too high. None of those was a metal or a magnet, or held hydrogen."}, "notes": ["The crystal is taken as perfectly ordered, and any mixing of its elements on one kind of site, as in a solid solution, would usually lower the conductivity, and greatly if their masses differ widely.", "The conductivity is a mean over directions, for the perfect lattice as it is at 0 K, whether or not that survives to this temperature.", "The force constants were fitted to the forces in 114 randomly displaced supercells, without the long-range forces of Born charges, which need a gap.", "Across weak bonds the value is the least sure: in three layered crystals, other random supercells moved it by 11 to 24%, and the ratio of the best direction to the worst by up to 37%.", "The strongest bonds set the cubic forces' share, which says little of a loosely held atom.", "The carriers' medians are weighted by the heat that each mode carries, and that of the free path needn't be the product of the other two. These medians follow whichever modes still carry the heat, so more scattering can raise them.", "Branches are counted from the lowest at each wavevector.", "The phonons' mesh has 2,601 wavevectors, and a listed mode's share of the heat is that of all its equivalent wavevectors together. The modes nearest Γ also stand for the longer waves that the mesh misses, so their shares, and those of the lowest frequencies, depend on the mesh. The four-phonon rates are sampled at random, so the lifetime and share of a mode that is scattered mostly that way can be far off.", "Tunnelling between branches is in the conductivity, and is left out of the shares of the heat and of the medians.", "The heat capacity and the diffusivity too are the vibrations' alone.", "The supercells' electrons are smeared by 0.2 eV, which weakens any anomaly that comes from the Fermi surface.", "Wavevectors q are in the reciprocal axes of the conventional cell."], "caution": "The crystal's structure or ground state is in some doubt; see the notes after the results.", "structure": {"cell": {"a": 3.878, "c": 25.159}, "sites": [["Sr", "3a", 0, 0, 0], ["Ge", "6c", 0, 0, 0.2067], ["P", "6c", 0, 0, 0.4144]], "relaxed_in": "r²SCAN+rVV10", "starting_structure": "a calculated one from the Alexandria database"}, "values": {"conductivity_W_per_m_K": 2.8, "conductivity_by_axis_W_per_m_K": {"a": 3.3, "b": 3.3, "c": 1.7}, "isotopically_pure_conductivity_W_per_m_K": 2.8, "conductivity_in_100_nm_grains_W_per_m_K": 2.4, "conductivity_by_axis_within_one_100_nm_grain_W_per_m_K": {"a": 2.9, "b": 2.9, "c": 1.3}, "frequency_below_which_heat_is_carried_in_100_nm_grains_cm-1": {"50%": 78, "90%": 126}, "percent_of_heat_by_the_lowest_three_branches_in_100_nm_grains": 69, "lattice_thermal_diffusivity_mm2_per_s": 1.5, "isochoric_heat_capacity_MJ_per_m3_K": 1.86, "heat_carriers": {"median_free_path_nm": 12, "median_speed_km_per_s": 2.3, "median_lifetime_ps": 4.7, "percent_of_heat_capacity_that_carries_half_the_heat": 3.3}, "frequency_below_which_heat_is_carried_cm-1": {"50%": 73, "90%": 122}, "percent_of_heat_by_frequency_cm-1": {"0 to 20": 8, "20 to 40": 12, "40 to 60": 17, "60 to 80": 22, "80 to 100": 19, "100 to 120": 12, "120 to 140": 5, "140 to 160": 2, "over 160": 4}, "percent_of_heat_by_branch": {"1": 26, "2": 26, "3": 20, "4": 7, "5": 7, "6": 2, "7 to 15": 12}, "modes_that_carry_the_most_heat": [{"branch": 2, "at": "q = (1/17, 0, 0)", "equivalent_wavevectors": 6, "frequency_cm-1": 20, "speed_km_per_s": 3.7, "lifetime_ps": 28, "percent_of_heat": 2.6}, {"branch": 3, "at": "q = (1/17, 0, 1/3)", "equivalent_wavevectors": 6, "frequency_cm-1": 35, "speed_km_per_s": 4.7, "lifetime_ps": 15, "percent_of_heat": 1.8}, {"branch": 3, "at": "q = (0, 0, 1/3)", "equivalent_wavevectors": 2, "frequency_cm-1": 20, "speed_km_per_s": 4.4, "lifetime_ps": 46, "percent_of_heat": 1.5}, {"branch": 3, "at": "q = (1/17, 0, 0)", "equivalent_wavevectors": 6, "frequency_cm-1": 31, "speed_km_per_s": 5.5, "lifetime_ps": 6.8, "percent_of_heat": 1.4}, {"branch": 3, "at": "q = (1/17, 1/17, 1/3)", "equivalent_wavevectors": 12, "frequency_cm-1": 58, "speed_km_per_s": 5.0, "lifetime_ps": 5.1, "percent_of_heat": 1.1}, {"branch": 1, "at": "q = (0, 1/17, 1/3)", "equivalent_wavevectors": 6, "frequency_cm-1": 18, "speed_km_per_s": 2.4, "lifetime_ps": 35, "percent_of_heat": 1.1}, {"branch": 1, "at": "q = (1/17, 0, 0)", "equivalent_wavevectors": 6, "frequency_cm-1": 19, "speed_km_per_s": 3.5, "lifetime_ps": 13, "percent_of_heat": 1.1}, {"branch": 1, "at": "q = (1/17, 0, 1/3)", "equivalent_wavevectors": 6, "frequency_cm-1": 23, "speed_km_per_s": 3.7, "lifetime_ps": 14, "percent_of_heat": 1.0}], "heat_capacity_weighted_anharmonic_linewidth_percent_of_frequency": 3.4, "cubic_forces_at_classical_thermal_displacements_percent_of_harmonic": 28, "four_phonon_percent_of_heat_carrying_phonons_scattering": 20, "tunnelling_percent_of_conductivity": 6}, "ground_state": {"method": "r²SCAN+rVV10", "program": "dft", "energy_above_hull_meV_per_atom": 123, "magnetic_order": "none"}, "notes_on_the_results": {"notes": ["In r²SCAN+rVV10 the crystal has no gap, or one of under 0.1 eV. Heat that electrons carry, which is most of a good metal's, is left out, and so is their scattering of phonons. In our test, InAs, InSb and black phosphorus, whose calculated gaps are under 0.1 eV, came within 13% of their measured conductivities. Cu, TiC and θ-TaN came within 15% of the lattice's part in published calculations that have that scattering, but W was 4 times as high. Al was about 2 to 3.5 times as high as published even without it. TiN, HfN, TaC and NbC, which were checked for their high values, were 4 to 9 times as high as published lattice parts.", "The conductivity would be 29% higher without four-phonon scattering, and 2% lower in the relaxation-time approximation.", "Our own correction for the longest sound waves, which phono3py's mesh samples poorly, gives 6% of the conductivity.", "The grains' walls are taken to scatter every phonon. The conductivity in grains includes 0.18 W/(m K) of tunnelling, which was calculated again with the walls' scattering added to the modes' widths. The values by axis within one grain include tunnelling.", "Tunnelling isn't calculated again for the mean values without four-phonon scattering and with one isotope of each element, but is held at 0.18 W/(m K).", "By the fitted force constants, the lowest optical mode at Γ is 76 cm⁻¹, moving the atoms mostly perpendicular to c, with 89% of its kinetic energy on Ge and 11% on P; and the lowest mode of the waves that double the cell, at q = (0, 0, 3/2), is 56 cm⁻¹, moving the atoms mostly perpendicular to c, with 54% of its kinetic energy on Ge, 31% on Sr and 15% on P. A mode can be low because its atoms are heavy, so these shares needn't show which atom is held most loosely.", "A separate calculation of its harmonic spectrum, by frozen waves, found no imaginary mode at its own wavevectors.", "The remaining notes are on the crystal's structure and ground state.", "Another structure of this formula, one built by analogy with a form of BaGe₂P₂, in space group P4_2mc, lies 103 meV per atom below the crystal.", "The ground state's bands, in r²SCAN+rVV10, touch or overlap only slightly, and that functional can close a real gap."]}, "run_times": {"this_property": ["Drawing of randomly displaced supercells: 1 s on 4 vCPUs (Intel Xeon).", "r²SCAN+rVV10 single point, 118 runs: from 7 s (20 atoms, 56 k-points) to 60 s (30 atoms, 72 k-points) on 16 vCPUs, summing to 38 min.", "phono3py and FourPhonon, phonon Boltzmann transport with three-phonon scattering and randomly sampled four-phonon processes, after a fit of force constants to given forces (5 atoms, 2,601 three-phonon q-points): 2.2 min on 16 vCPUs (AMD EPYC).", "Together these used 11 vCPU-hours."]}}